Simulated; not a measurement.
{"formula": "HfFeIrAl", "space_group": "F-43m", "property": "lattice thermal conductivity", "of": {"temperature_K": 300}, "method": {"name": "the phonons' Boltzmann equation with three-phonon, four-phonon and isotope scattering, and wave-like tunnelling between branches, on forces from r²SCAN", "program": "The DFT code, phono3py 4.13 and FourPhonon 1.3, with our own scripts for the force constants", "known_error": "In our test of r²SCAN near 300 K on 44 crystals that are bonded in three dimensions, it lay typically 13% above single crystals' measured values and 50% above polycrystals', and one in ten was off by a factor of 2."}, "notes": ["The conductivity is a mean over directions, for the perfect lattice as it is at 0 K, whether or not that survives to this temperature.", "The force constants were fitted to the forces in 84 randomly displaced supercells, with Born charges found by perturbation theory with r²SCAN.", "The strongest bonds set the cubic forces' share, which says little of a loosely held atom.", "The carriers' medians are weighted by the heat that each mode carries, and that of the free path needn't be the product of the other two. These medians follow whichever modes still carry the heat, so more scattering can raise them.", "Branches are counted from the lowest at each wavevector.", "The phonons' mesh has 3,375 wavevectors, and a listed mode's share of the heat is that of all its equivalent wavevectors together. The modes nearest Γ also stand for the longer waves that the mesh misses, so their shares, and those of the lowest frequencies, depend on the mesh.", "The grains' walls are taken to scatter every phonon.", "The crystal is taken as perfectly ordered, and any mixing of its elements on one kind of site, as in a solid solution, would usually lower the conductivity, and greatly if their masses differ widely.", "Wavevectors q are in the reciprocal axes of the conventional cell.", "The values leave out spin–orbit coupling.", "The remaining notes are on the crystal's structure and ground state.", "r²SCAN puts the magnetic metals Cr, Fe and Co too low in energy beside many of their compounds, so one that has been made can seem unstable, most of all where that element is among its competing phases.", "In an intermetallic compound, boride, carbide or silicide of a transition metal, the gap in r²SCAN can be too wide as well as too narrow."], "structure": {"cell": {"a": 6.146}, "sites": [["Hf", "4a", 0, 0, 0], ["Fe", "4c", 0.25, 0.25, 0.25], ["Ir", "4d", 0.75, 0.75, 0.75], ["Al", "4b", 0.5, 0.5, 0.5]], "relaxed_in": "r²SCAN", "starting_structure": "a calculated one from the Open Quantum Materials Database"}, "values": {"conductivity_W_per_m_K": 25, "isotopically_pure_conductivity_W_per_m_K": 26, "conductivity_in_100_nm_grains_W_per_m_K": 12, "frequency_below_which_heat_is_carried_in_100_nm_grains_cm-1": {"50%": 95, "90%": 174}, "percent_of_heat_by_the_lowest_three_branches_in_100_nm_grains": 84, "lattice_thermal_diffusivity_mm2_per_s": 9.6, "isochoric_heat_capacity_MJ_per_m3_K": 2.61, "heat_carriers": {"median_free_path_nm": 110, "median_speed_km_per_s": 2.8, "median_lifetime_ps": 38, "percent_of_heat_capacity_that_carries_half_the_heat": 1.5}, "frequency_below_which_heat_is_carried_cm-1": {"50%": 82, "90%": 137}, "percent_of_heat_by_frequency_cm-1": {"0 to 40": 22, "40 to 60": 11, "60 to 80": 14, "80 to 100": 25, "100 to 120": 15, "120 to 140": 4, "140 to 160": 2, "160 to 180": 4, "over 180": 4}, "percent_of_heat_by_branch": {"1": 28, "2": 26, "3": 38, "4": 3, "5": 2, "6": 1, "7 to 12": 3}, "modes_that_carry_the_most_heat": [{"branch": 3, "at": "q = (2/15, 0, 0)", "equivalent_wavevectors": 6, "frequency_cm-1": 38, "speed_km_per_s": 5.2, "lifetime_ps": 230, "percent_of_heat": 5.2}, {"branch": 3, "at": "q = (1/15, 1/15, 1/15)", "equivalent_wavevectors": 8, "frequency_cm-1": 34, "speed_km_per_s": 5.3, "lifetime_ps": 110, "percent_of_heat": 3.8}, {"branch": 3, "at": "q = (1/5, 1/15, 1/15)", "equivalent_wavevectors": 24, "frequency_cm-1": 63, "speed_km_per_s": 4.9, "lifetime_ps": 52, "percent_of_heat": 3.2}, {"branch": 1, "at": "q = (2/15, 2/15, 0)", "equivalent_wavevectors": 12, "frequency_cm-1": 30, "speed_km_per_s": 2.8, "lifetime_ps": 240, "percent_of_heat": 2.8}, {"branch": 3, "at": "q = (1/3, 1/5, 1/15)", "equivalent_wavevectors": 48, "frequency_cm-1": 105, "speed_km_per_s": 3.8, "lifetime_ps": 38, "percent_of_heat": 2.4}, {"branch": 3, "at": "q = (4/15, 2/15, 2/15)", "equivalent_wavevectors": 24, "frequency_cm-1": 90, "speed_km_per_s": 4.4, "lifetime_ps": 52, "percent_of_heat": 2.2}, {"branch": 3, "at": "q = (2/15, 2/15, 0)", "equivalent_wavevectors": 12, "frequency_cm-1": 54, "speed_km_per_s": 5.1, "lifetime_ps": 58, "percent_of_heat": 2.1}, {"branch": 3, "at": "q = (1/5, 1/5, 1/15)", "equivalent_wavevectors": 24, "frequency_cm-1": 82, "speed_km_per_s": 4.6, "lifetime_ps": 41, "percent_of_heat": 2.0}], "heat_capacity_weighted_anharmonic_linewidth_percent_of_frequency": 0.29, "cubic_forces_at_classical_thermal_displacements_percent_of_harmonic": 10, "four_phonon_percent_of_heat_carrying_phonons_scattering": 4, "tunnelling_percent_of_conductivity": 0}, "ground_state": {"method": "r²SCAN", "program": "dft", "energy_above_hull_meV_per_atom": 50, "magnetic_order": "none"}, "notes_on_the_results": {"notes": ["The conductivity would be 4% higher without four-phonon scattering, and 1% higher in the relaxation-time approximation.", "Our own correction for the longest sound waves, which phono3py's mesh samples poorly, gives 8% of the conductivity.", "By the fitted force constants, the lowest optical mode at Γ is 186 cm⁻¹, with 50% of its kinetic energy on Hf and 49% on Ir; and the lowest mode of the waves that double the cell, at L, is 98 cm⁻¹, moving the atoms mostly across the wavevector, with 53% of its kinetic energy on Ir and 44% on Hf. A mode can be low because its atoms are heavy, so these shares needn't show which atom is held most loosely.", "A separate calculation of its harmonic spectrum, by frozen waves, found no imaginary mode at its own wavevectors."]}, "run_times": {"this_property": ["Drawing of randomly displaced supercells: 1 s on 4 vCPUs (AMD EPYC).", "r²SCAN single point, 84 runs: from 17 s (16 atoms, 3×3×3 k-mesh) to 51 s (32 atoms, 18 k-points) on 4 vCPUs (AMD EPYC), summing to 43 min.", "r²SCAN single point, 4 runs (32 atoms): from 17 s (24 k-points) to 28 s (36 k-points) on 16 vCPUs (AMD EPYC), summing to 96 s.", "r²SCAN DFPT permittivity and Born charges with their ground state (4 atoms, 9×9×9 k-mesh, 19×19×19 k-mesh for the density and further k-points of its own for the field's response): 2.9 min on 4 vCPUs (AMD EPYC).", "phono3py and FourPhonon, phonon Boltzmann transport with three-phonon scattering and randomly sampled four-phonon processes, after a fit of force constants to given forces (4 atoms, 3,375 three-phonon q-points): 87 s on 16 vCPUs (Intel Xeon).", "Together these used 3.9 vCPU-hours."]}}